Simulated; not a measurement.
{"material": "amorphous Ga₀.₅Si₀.₅O₁.₅N₀.₁₇ on GaN", "family": "amorphous insulators on GaN and silicon carbide", "design": {"channel": "GaN", "host": "Si", "guest": "Ga", "share": 0.5, "nitrogen": 0.1}, "what": "one cell of amorphous Ga₀.₅Si₀.₅O₁.₅N₀.₁₇", "formula": "Ga23N7O70Si23", "method": "Quenched from the melt with the learned potential PET-MAD, which also gave the vibrations, and relaxed with its cell in r²SCAN (our DFT code). The gap with vibrations is from one snapshot, so its difference from the gap at rest is noisy. A gap is at Γ. It passes over one filled level for every 20 anions, and up to as many empty ones that are spread over fewer than ten atoms. The optical permittivity is from r²SCAN in VASP.", "check_against_measurements": {"summary": "Barriers for holes were compared with 18 photoemission values from three groups, mostly of simple oxides on GaN. A change of insulator within one group's values was 0.63 eV off, against 1.03 eV for predicting no change, but among the metal oxides alone it was hardly better than predicting no change. Barriers for electrons failed the same check (1.6 eV off, no better than no change), and oxynitrides, the interface's own dipole and the other properties are unchecked.", "properties": {"barrier for holes": {"bar": "missed, with an error in a change of 0.63 eV, where 0.5 was allowed and predicting no change gives 1.03", "least_change_taken_as_resolved": "0.65 eV"}}, "failed": {"barrier for electrons": "an error in a change of 1.63 eV, against a bar of 0.50 and 1.60 for predicting no change"}}, "known_limit": "Against 12 measured cases on GaN and SiC, ten of this method's conduction edges were within about 0.8 eV, as often high as low. MgO's was about 3 eV too low, and that of an oxide of Al and Ti 1.5 eV too high. So a change in the barrier for electrons between insulators was no better than predicting none.", "caveats": ["By our own rule, a cell is partly crystallised if its cations' strongest Bragg peak is over half a perfect crystal's. Glassy ones have 0.15 to 0.4 of it, and some lie between.", "The hybrid's gaps of these glasses can miss those of real films by about 2 eV either way. Silica's is 9.9 eV against a measured 8.9 (Afanas'ev and Stesmans, 2000), and MgO's barriers on GaN are 2.3 eV for holes and 0.1 for electrons, against a measured 1.2 and 2.8 (Supardan and colleagues, 2019)."], "quench_ps": 13.8, "partly_crystallised": false, "density_g_cm3": 3.226, "optical_permittivity_zz": 2.646, "gap_ev": {"r2scan": 3.535, "hse06": 4.661, "dielectric_dependent_pbe0": 6.686, "dielectric_dependent_pbe0_with_vibrations": 6.48}, "cations": {"Ga": {"anions_around": 3.957, "median_bond_angstrom": 1.864}, "Si": {"anions_around": 4.0, "median_bond_angstrom": 1.622}}, "largest_force_left_ev_angstrom": 0.043, "structure_from_learned_potential": {"lattice_angstrom": [[12.156, 0.0, 0.0], [0.0, 12.156, 0.0], [0.0, 0.0, 12.156]], "sites_fractional": [["Ga", 0.1417, 0.6625, 0.8825], ["Ga", 0.525, 0.7616, 0.1892], ["O", 0.2435, 0.6243, 0.9854], ["Ga", 0.8407, 0.4249, 0.3943], ["N", 0.6605, 0.389, 0.352], ["O", 0.0248, 0.3129, 0.9678], ["O", 0.3525, 0.9225, 0.294], ["Si", 0.7297, 0.8033, 0.3158], ["Si", 0.9351, 0.229, 0.2282], ["O", 0.4378, 0.6287, 0.0975], ["Si", 0.3427, 0.3998, 0.3634], ["O", 0.6302, 0.2841, 0.1507], ["Ga", 0.1809, 0.8427, 0.7359], ["O", 0.232, 0.4596, 0.3999], ["N", 0.4281, 0.4868, 0.2939], ["O", 0.5243, 0.0228, 0.3923], ["Ga", 0.8153, 0.3674, 0.6695], ["Si", 0.2753, 0.3195, 0.7728], ["O", 0.6141, 0.7919, 0.9211], ["Si", 0.6327, 0.5288, 0.6349], ["O", 0.3897, 0.7819, 0.9543], ["O", 0.8898, 0.1224, 0.8655], ["O", 0.821, 0.5711, 0.3746], ["O", 0.215, 0.6902, 0.7519], ["O", 0.7882, 0.4406, 0.1764], ["Si", 0.9804, 0.7938, 0.5717], ["O", 0.9885, 0.478, 0.1046], ["O", 0.0151, 0.7569, 0.4443], ["Ga", 0.0934, 0.8961, 0.0097], ["O", 0.4022, 0.4218, 0.0749], ["O", 0.6879, 0.9838, 0.5193], ["Ga", 0.3542, 0.9194, 0.1335], ["Ga", 0.5458, 0.4835, 0.4022], ["O", 0.8758, 0.8781, 0.5619], ["O", 0.3263, 0.0693, 0.4578], ["Ga", 0.3397, 0.9701, 0.5691], ["O", 0.4305, 0.3747, 0.4677], ["O", 0.3736, 0.2773, 0.6957], ["Si", 0.6657, 0.3967, 0.2107], ["Si", 0.1232, 0.462, 0.4766], ["O", 0.2993, 0.2921, 0.2968], ["O", 0.8293, 0.4492, 0.9606], ["O", 0.1153, 0.8247, 0.8777], ["Ga", 0.9059, 0.5869, 0.7288], ["O", 0.7095, 0.1399, 0.3692], ["Ga", 0.7238, 0.2131, 0.0649], ["O", 0.9671, 0.804, 0.035], ["Si", 0.352, 0.8019, 0.3706], ["O", 0.3944, 0.5921, 0.6486], ["O", 0.8139, 0.6908, 0.8249], ["N", 0.9517, 0.4223, 0.7283], ["O", 0.0322, 0.6761, 0.2482], ["O", 0.1425, 0.5652, 0.5588], ["Si", 0.7448, 0.8596, 0.5541], ["O", 0.2245, 0.905, 0.0785], ["Ga", 0.9588, 0.431, 0.8834], ["O", 0.2353, 0.7486, 0.3471], ["O", 0.6878, 0.8267, 0.6664], ["O", 0.6948, 0.9333, 0.3009], ["Ga", 0.0854, 0.3556, 0.6841], ["Ga", 0.2474, 0.573, 0.6606], ["Ga", 0.6847, 0.2641, 0.4462], ["O", 0.3709, 0.8428, 0.4935], ["Si", 0.5038, 0.8555, 0.9607], ["O", 0.5775, 0.4129, 0.6637], ["Si", 0.857, 0.4972, 0.0804], ["Ga", 0.9224, 0.7376, 0.1653], ["O", 0.053, 0.2868, 0.1851], ["O", 0.0696, 0.9157, 0.2399], ["O", 0.8792, 0.2986, 0.3223], ["O", 0.1909, 0.409, 0.0658], ["O", 0.4293, 0.5985, 0.8671], ["O", 0.0118, 0.4875, 0.4075], ["O", 0.5923, 0.6251, 0.7286], ["N", 0.2963, 0.9387, 0.7132], ["O", 0.4612, 0.7854, 0.7424], ["O", 0.2214, 0.4417, 0.7362], ["O", 0.5989, 0.5671, 0.5132], ["O", 0.584, 0.206, 0.5582], ["O", 0.1617, 0.25, 0.7605], ["O", 0.9802, 0.1086, 0.2683], ["Si", 0.3712, 0.6529, 0.9757], ["O", 0.4731, 0.9546, 0.8741], ["Si", 0.0663, 0.3716, 0.0851], ["Si", 0.4283, 0.9167, 0.7531], ["Si", 0.3034, 0.3474, 0.0282], ["O", 0.1069, 0.3462, 0.5387], ["O", 0.4492, 0.7348, 0.314], ["Si", 0.4595, 0.5054, 0.1602], ["Si", 0.2905, 0.1901, 0.2135], ["O", 0.6603, 0.7271, 0.2334], ["O", 0.799, 0.3377, 0.5219], ["O", 0.7643, 0.5182, 0.6673], ["O", 0.19, 0.1037, 0.2243], ["O", 0.7162, 0.7833, 0.4483], ["O", 0.3021, 0.2273, 0.087], ["O", 0.3978, 0.1146, 0.2438], ["O", 0.8463, 0.6335, 0.0765], ["O", 0.9387, 0.6794, 0.6209], ["Ga", 0.1005, 0.795, 0.32], ["Ga", 0.6792, 0.7498, 0.792], ["O", 0.8563, 0.798, 0.2804], ["O", 0.5918, 0.4961, 0.1574], ["Si", 0.0734, 0.0418, 0.2021], ["N", 0.8655, 0.2049, 0.1087], ["Ga", 0.9081, 0.6912, 0.9421], ["O", 0.7118, 0.0639, 0.7433], ["Ga", 0.6146, 0.0737, 0.6346], ["Ga", 0.9536, 0.1602, 0.9925], ["Si", 0.4005, 0.0383, 0.353], ["Ga", 0.9566, 0.627, 0.3783], ["N", 0.0051, 0.59, 0.8727], ["O", 0.3175, 0.3297, 0.8992], ["O", 0.6848, 0.1599, 0.936], ["O", 0.7609, 0.2724, 0.7656], ["O", 0.4868, 0.9925, 0.6544], ["Ga", 0.4808, 0.3167, 0.6039], ["N", 0.4992, 0.8865, 0.0999], ["Si", 0.6566, 0.0231, 0.3885], ["O", 0.0799, 0.8569, 0.6284], ["Si", 0.7634, 0.155, 0.8266], ["Si", 0.4577, 0.6519, 0.7465], ["O", 0.045, 0.0415, 0.062]]}, "structure_after_r2scan": {"lattice_angstrom": [[12.431, -0.222, -0.164], [-0.222, 12.056, -0.001], [-0.164, -0.001, 11.916]], "sites_fractional": [["Ga", 0.1424, 0.6631, 0.8822], ["Ga", 0.5217, 0.7627, 0.1929], ["O", 0.2464, 0.6238, 0.9848], ["Ga", 0.8229, 0.4114, 0.3971], ["N", 0.6641, 0.3895, 0.3504], ["O", 0.0205, 0.3144, 0.973], ["O", 0.3493, 0.9245, 0.2882], ["Si", 0.7261, 0.8053, 0.3096], ["Si", 0.9367, 0.2257, 0.2366], ["O", 0.4386, 0.6301, 0.1016], ["Si", 0.357, 0.3937, 0.3751], ["O", 0.6327, 0.2806, 0.1454], ["Ga", 0.1805, 0.8452, 0.7361], ["O", 0.2673, 0.4376, 0.4544], ["N", 0.4324, 0.4881, 0.301], ["O", 0.5195, 0.0158, 0.3931], ["Ga", 0.8092, 0.3632, 0.6776], ["Si", 0.2619, 0.3243, 0.7647], ["O", 0.6157, 0.7947, 0.9239], ["Si", 0.633, 0.5254, 0.647], ["O", 0.3938, 0.7824, 0.9538], ["O", 0.8863, 0.1195, 0.868], ["O", 0.8593, 0.5543, 0.4017], ["O", 0.2145, 0.6927, 0.751], ["O", 0.7835, 0.4481, 0.177], ["Si", 0.9827, 0.7932, 0.566], ["O", 0.9841, 0.4777, 0.112], ["O", 0.0208, 0.7549, 0.4388], ["Ga", 0.0964, 0.9037, 0.0111], ["O", 0.3919, 0.4239, 0.0764], ["O", 0.6891, 0.9802, 0.5165], ["Ga", 0.3586, 0.9216, 0.1238], ["Ga", 0.5549, 0.4831, 0.4039], ["O", 0.8785, 0.8741, 0.556], ["O", 0.3308, 0.0718, 0.4577], ["Ga", 0.3364, 0.9688, 0.5687], ["O", 0.4562, 0.357, 0.464], ["O", 0.3617, 0.2841, 0.6937], ["Si", 0.6638, 0.3967, 0.205], ["Si", 0.1412, 0.4676, 0.4655], ["O", 0.2984, 0.2983, 0.2976], ["O", 0.8306, 0.4469, 0.9591], ["O", 0.1181, 0.8248, 0.88], ["Ga", 0.9039, 0.5866, 0.7286], ["O", 0.6947, 0.142, 0.3663], ["Ga", 0.726, 0.204, 0.0705], ["O", 0.9663, 0.8158, 0.0305], ["Si", 0.3458, 0.8014, 0.3635], ["O", 0.3942, 0.5887, 0.6484], ["O", 0.8164, 0.6944, 0.8247], ["N", 0.9467, 0.4217, 0.728], ["O", 0.0261, 0.6856, 0.2349], ["O", 0.1486, 0.5782, 0.5442], ["Si", 0.7491, 0.8569, 0.5515], ["O", 0.2318, 0.9335, 0.0647], ["Ga", 0.9581, 0.4314, 0.8856], ["O", 0.2351, 0.7443, 0.3201], ["O", 0.6933, 0.8231, 0.665], ["O", 0.6827, 0.932, 0.2951], ["Ga", 0.0738, 0.3619, 0.6736], ["Ga", 0.2484, 0.5803, 0.6546], ["Ga", 0.6655, 0.2603, 0.4512], ["O", 0.3487, 0.8391, 0.4914], ["Si", 0.5094, 0.8573, 0.9622], ["O", 0.5742, 0.4097, 0.677], ["Si", 0.8573, 0.4996, 0.0805], ["Ga", 0.9163, 0.7519, 0.1625], ["O", 0.0514, 0.2864, 0.1931], ["O", 0.0741, 0.9161, 0.2295], ["O", 0.8837, 0.295, 0.3308], ["O", 0.1848, 0.4129, 0.073], ["O", 0.4295, 0.5961, 0.8703], ["O", 0.0846, 0.5004, 0.3491], ["O", 0.5922, 0.6243, 0.7363], ["N", 0.3, 0.937, 0.7158], ["O", 0.4627, 0.7832, 0.7418], ["O", 0.2121, 0.4467, 0.7267], ["O", 0.606, 0.5641, 0.521], ["O", 0.5771, 0.199, 0.567], ["O", 0.1502, 0.2524, 0.7442], ["O", 0.9823, 0.1048, 0.2751], ["Si", 0.3719, 0.6522, 0.9764], ["O", 0.4802, 0.9561, 0.8736], ["Si", 0.0622, 0.3751, 0.0941], ["Si", 0.4295, 0.9136, 0.7529], ["Si", 0.2897, 0.3509, 0.0289], ["O", 0.0756, 0.366, 0.5238], ["O", 0.449, 0.7415, 0.3203], ["Si", 0.4572, 0.5046, 0.1632], ["Si", 0.2884, 0.1927, 0.2157], ["O", 0.6545, 0.7213, 0.2311], ["O", 0.7825, 0.33, 0.5293], ["O", 0.7611, 0.5147, 0.6803], ["O", 0.1884, 0.1081, 0.2367], ["O", 0.7165, 0.7802, 0.4434], ["O", 0.2899, 0.2286, 0.0859], ["O", 0.3961, 0.1222, 0.2445], ["O", 0.8491, 0.6362, 0.0732], ["O", 0.9452, 0.6788, 0.6219], ["Ga", 0.1032, 0.7967, 0.3152], ["Ga", 0.6841, 0.7515, 0.7973], ["O", 0.8476, 0.8143, 0.271], ["O", 0.585, 0.4902, 0.154], ["Si", 0.0737, 0.0469, 0.2046], ["N", 0.8652, 0.2011, 0.1148], ["Ga", 0.915, 0.6956, 0.94], ["O", 0.7131, 0.054, 0.743], ["Ga", 0.6147, 0.0637, 0.634], ["Ga", 0.9513, 0.1614, 0.9971], ["Si", 0.3994, 0.0393, 0.3515], ["Ga", 0.9886, 0.6077, 0.367], ["N", 0.0049, 0.5921, 0.8742], ["O", 0.297, 0.3361, 0.8968], ["O", 0.6863, 0.1417, 0.9416], ["O", 0.7542, 0.2675, 0.7752], ["O", 0.4863, 0.9861, 0.6499], ["Ga", 0.479, 0.31, 0.6138], ["N", 0.501, 0.8899, 0.1031], ["Si", 0.6489, 0.0199, 0.3859], ["O", 0.0801, 0.8626, 0.626], ["Si", 0.7616, 0.1465, 0.8313], ["Si", 0.4605, 0.6491, 0.7481], ["O", 0.0463, 0.0504, 0.063]]}, "run_times": ["r²SCAN and HSE06 on the channel's crystal in our DFT code (4 atoms): 11 s on 16 vCPUs (Intel Xeon).", "melt, quench and vibrations of the glass with PET-MAD, 6 runs (123 atoms): 1,172 to 3,433 s each on 4 vCPUs (AMD EPYC, Intel Xeon).", "r²SCAN relaxation of the glass in our DFT code, 6 runs (123 atoms): 211 to 495 s each on 16 vCPUs (AMD EPYC, Intel Xeon).", "levels of the glass in our DFT code, once with HSE06 and twice with dielectric-dependent PBE0, 6 runs (123 atoms): 395 to 811 s each on 16 vCPUs (AMD EPYC, Intel Xeon).", "melt and quench of the insulator on the channel with PET-MAD, 10 runs (305 atoms): 1,363 to 1,988 s each on 16 vCPUs (AMD EPYC).", "r²SCAN relaxation of the stack in our DFT code, 10 runs (395 atoms): 344 to 1,067 s each on 16 vCPUs (Intel Xeon)."]}